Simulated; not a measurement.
{"film": "amorphous InGaZnO₄", "defect": "an oxygen vacancy", "series": "Oxygen vacancies in amorphous InGaZnO₄, from site to site", "method": "Plane-wave PAW DFT in our DFT code, at the one k-point (¼, ¼, ¼) and at the film's own fixed lattice. r²SCAN found the structures, with the middle of a smooth cutoff at 330 eV in the searches and then at 540 eV. HSE06, DD-PBE0 and HISS are single points at those structures, at 510 eV. DD-PBE0 has 1/ε∞ = 0.276 of exact exchange, by the film's calculated ε∞, and HISS is a double range-separated hybrid. An even number of electrons was relaxed without spin, and then tested for a lower magnetic state in r²SCAN, but in the hybrids only at saddles with a narrow gap. \"HSE06, relaxed\" is no single point, but has each structure converged again in HSE06. At each charge DFT relaxed starting structures about the site, and for a full shell that stayed there a learned potential proposed more. The lowest form at the site was taken, which needn't be the lowest in the cell. Where hops were searched, it then settled, step by step, into any lower minimum that it reaches with its electrons kept, either over less than 0.2 eV or, if that minimum is no hop away, by a way no higher than its lowest hop. Values are for the settled form unless they say otherwise. A vacancy lies at that O site of the perfect film which is left over when all O are matched to those by the least movement, so it can move while trapped electrons stay on some of the same metals. An ionised one often settles at another site, and its main level then includes that move. Annealing, which wasn't done, would let an ionised one find lower sites and the glass close up further about it, and so raise its levels. A formation energy has the Fermi level at the conduction edge, counts O from ½O₂ and H from ½H₂ at rest, and has Kumagai and Oba's correction for a charge's images. A level (q/q′) is the Fermi level at which those charges tie. Levels are counted from the same method's conduction edge in the perfect cell, with its atoms at rest, so a negative one is in the gap and a positive one in the band. That edge is at Γ, from a 2×2×2 mesh. Electrons that spread over more than a quarter of the atoms are the band's, and give no value. Atoms' shares and charges, lengths and harmonic wavenumbers are r²SCAN's. A free energy adds the ideal gas and three modes for each atom that comes or goes, and no other change in the film's vibrations or edges. To see whether the glass itself had relaxed, each full shell's form was undone, with any missing O put back in the best of up to 25 holes. A form one hop away wasn't, and may include such a gain. It's the end of one of the lowest few hops, and others may end lower. In, Ga and Zn count as bonded to O within 2.65, 2.35 and 2.5 Å, and to H within 2.45, 2.2 and 2.25. A bond to O is broken or made if it passes that by 0.15 Å on both sides. Coordinates are in Å from the O, the vacant site, the H or the middle of two H.", "film's_making": "The film is modelled by 8 cubic, periodic and stoichiometric cells of 168 atoms, with no surface and no hydrogen of their own. A learned potential cooled each from a melt, at 10 K/ps from 1,900 to 700 K, at no pressure. r²SCAN relaxed the cells to zero pressure, though a cube keeps a shear stress of about 1 GPa, and aged them: it put a vacancy (neutral, and +2) or a proton at each O, or a hydride beside each metal atom, relaxed, undid that and relaxed again, and kept any form that was over 0.04 eV lower with no O–O or metal–metal bond. A wider search can still find lower ones. A sputtered or ALD film isn't made so, and its structure may differ.", "known_errors": "At 34 sites r²SCAN's search was repeated with twice the effort and another seed. Of their 60 forms, 49 kept their energy within 0.05 eV. Seven came out lower, by up to 0.4 eV (about 30% of r²SCAN's gap), and four higher, by up to 0.75. Forms in five compositions were relaxed again in cells eight times as large, in r²SCAN at the lower cutoff and with no new search. Some bare vacancies then gave their electrons to the band, and fell by 0.4 to 1.5 eV (30% of r²SCAN's gap or more), so the small cell can hold forms that a film wouldn't. They were all three neutral ones whose filled level lay within 0.3 eV of the conduction edge, three of 13 from there to 0.7, and seven of nine at +1 within 0.6, but none of 13 deeper forms. With electrons kept at the defect, 39 levels moved by 0.05 eV (root mean square; 4% of that gap), and 81 formation energies by 0.06, but 20 others, in which more than five atoms move over 0.5 Å, by 0.18 (15%). At the same structures, 16 r²SCAN levels differed in VASP by 0.04 eV, and 40 formation energies by 0.07 (root mean squares; 3 and 5% of the gap). From each method's conduction edge, 29 levels lay on average 0.57 eV higher in r²SCAN than in the RPA with G₀W₀'s edge, and 0.40 higher in HSE06 (19 and 14% of G₀W₀'s gap). DD-PBE0's and HISS's differed from the RPA's by 2 and 5% of it (root mean squares), though their gaps are 17% wider. Where the ionised vacancy barely stays at its site, how far it settles depends on the search. ", "lab_check": "We found no measured thermodynamic level or formation energy of this defect in an amorphous film, so those and their trends with composition are unchecked. In crystalline ZnO, each method makes the vacancy deep, with no stable +1 charge, as is observed. Its filled level's depth there was 32% (1.0 eV) less than its absorption peak's energy in HSE06, which misses our bar of 0.8 eV, and 9 to 11% less in DD-PBE0 and HISS. With no bar set, 53 neutral vacancies' filled levels in amorphous InGaZnO₄ were compared with the mean optical depths of states in two sorts of transistor, which were put down to vacancies only by comparison with DFT. On average HSE06's were 17 and 31% too shallow, DD-PBE0's 36 and 13% too deep, and HISS's within 15%. HSE06's gap of amorphous InGaZnO₄ is 21% under measured ones, and DD-PBE0's and HISS's are 8 to 9% over.", "cell": {"atoms": "In24 Ga24 Zn24 O96", "side_Å": 12.93, "film's_density_g/cm³": 5.84}, "site": "cell 2, site 134 (In3Zn), an O that was chosen at random, apart from its cell's others", "that_O_in_the_perfect_film": {"its_metals_(and_how_many_O_each_has)": "Zn at 2.00 Å (4 O), In at 2.11 Å (6 O), In at 2.15 Å (5 O), In at 2.35 Å (5 O)", "Bader_charge_e": -1.28, "electron's_potential_energy_over_the_mean_at_O_eV": 0.31, "atoms_within_3.5_Å_xyz": "O 0.00 0.00 0.00; Zn 1.59 -0.58 -1.07; In -1.38 -1.36 -0.84; In -0.18 2.11 -0.35; In 0.46 0.11 2.30; O 0.99 1.96 1.51; O 0.66 -2.48 -0.75; O 0.80 1.61 -2.14; O -2.92 -0.45 0.33; O 1.70 -1.45 1.99; Ga 0.74 -2.75 1.07; O -2.05 1.87 -1.25; O -1.09 -2.51 1.42; O -1.52 0.45 2.73; O 3.18 0.24 -0.41; O -1.63 -0.64 -2.97"}, "cell's_gap_eV": {"r²SCAN": 1.43, "HSE06": 2.58, "DD-PBE0": 3.53, "HISS": 3.49, "HSE06, relaxed": 2.64}, "calculated_static_permittivity_in_the_correction": 13.1, "charges": [{"charge": "+2", "starting_structures": "28", "film's_change": {"furthest_move": "O by 1.48 Å", "move_over_0.5_Å": "3 O, 1 Zn, 2 In and 1 Ga", "bonds_broken": "1 In–O, 1 Ga–O and 2 Zn–O", "bonds_made": "2 In–O and 1 Ga–O"}, "atoms_within_3.5_Å_xyz": "O 0.19 0.46 -1.53; In -1.30 -1.20 -1.08; Zn 1.75 -0.60 -1.20; O 0.99 1.85 1.23; O 0.66 -2.25 -0.73; In 0.07 2.47 -0.79; O -2.58 -0.25 0.31; In 0.89 0.30 2.70; Ga 0.76 -2.65 1.10; O 1.78 -1.37 1.98; O -1.05 -2.53 1.41; O -1.18 0.30 2.85; O -1.98 2.08 -1.25; O 3.25 0.30 -0.51", "formation_energy_eV": {"r²SCAN": 2.38, "HSE06": 2.64, "DD-PBE0": 3.49, "HISS": 3.65, "HSE06, relaxed": 2.71}, "of_which_the_images'_correction_in_r²SCAN_eV": 0.37, "a_lower_form_one_hop_away": {"hop": "the vacancy moves", "barrier_in_r²SCAN_eV": 0.29, "formation_energy_eV": {"r²SCAN": 1.97, "HSE06": 2.41, "DD-PBE0": 3.26, "HISS": 3.48, "HSE06, relaxed": 2.46}}}, {"charge": "+1", "starting_structures": "4, of which 4 gave electrons to the conduction band", "no_form": "r²SCAN found none here, and the hybrids weren't tried."}, {"charge": "0", "starting_structures": "39, of which 25 gave electrons to the conduction band", "trapped_electrons": {"of_the_highest_filled_level": "In with 3 O has 20% (and gains 0.65 e), In with 5 O has 12% (and gains 0.39 e)", "closest_of_those_metals": "In–In at 2.84 Å, against 3.71 in the perfect film"}, "film's_change": {"furthest_move": "Zn by 0.99 Å", "move_over_0.5_Å": "2 Zn, 2 In and 1 O", "bonds_broken": "1 In–O and 1 Zn–O", "bonds_made": "3 Zn–O"}, "atoms_within_3.5_Å_xyz": "In -0.41 1.23 -0.20; In -1.42 -1.34 -0.87; Zn 1.63 -0.56 -1.37; O 0.90 1.81 1.40; O 0.68 -2.28 -0.80; O 0.79 1.28 -2.02; In 0.84 0.15 2.78; O 1.76 -1.39 1.89; O -2.88 -0.31 0.44; Ga 0.75 -2.67 1.02; O -1.08 -2.43 1.31; O -1.24 0.37 2.79; O -2.14 2.00 -1.13; O 3.14 0.18 -0.46", "trapped_electrons'_Kohn–Sham_level_eV": {"r²SCAN": -0.6, "HSE06": -1.17, "DD-PBE0": -2.0, "HISS": -1.63, "HSE06, relaxed": -1.41}, "formation_energy_eV": {"r²SCAN": 3.56, "HSE06": 3.27, "DD-PBE0": 3.34, "HISS": 3.71, "HSE06, relaxed": 3.26}}], "level_(+2/0)_from_the_conduction_edge_eV": {"r²SCAN": 0.59, "HSE06": 0.32, "DD-PBE0": -0.08, "HISS": 0.03, "HSE06, relaxed": 0.28}, "that_level_with_the_lower_forms_one_hop_away_eV": {"r²SCAN": 0.79, "HSE06": 0.43, "DD-PBE0": 0.04, "HISS": 0.11, "HSE06, relaxed": 0.4}, "stable_charge_at_the_conduction_edge,_before_any_hop": {"r²SCAN": "+2", "HSE06": "+2", "DD-PBE0": "0", "HISS": "+2", "HSE06, relaxed": "+2"}, "those_methods_agree_on_it": false, "notes": ["At charge +2, it settled further once its search was pooled with another in this cell.", "At charge 0, r²SCAN's search found a way under 0.2 eV high on which it gives electrons to the conduction band.", "In DD-PBE0, the other charge is the stable one after that hop."], "note_on_the_runs": "A run of rough relaxations has up to four, with the time of all and the steps of the longest.", "run_times": ["rough r²SCAN relaxations of a search, in our DFT code, 26 runs (167 to 168 atoms): 65 to 2,351 s each on 4 vCPUs (AMD EPYC, AMD EPYC 9755, Intel Xeon).", "relaxations with a learned potential, and not DFT, 2 runs (167 atoms): 6 to 9 s each on one shared H100.", "rough r²SCAN relaxations of a search, in our DFT code, 17 runs (167 to 168 atoms): 49 to 930 s each on 8 vCPUs (AMD EPYC).", "r²SCAN relaxation and single point, in our DFT code, 5 runs (167 to 168 atoms): 148 to 298 s each on 8 vCPUs (AMD EPYC, AMD EPYC 9755).", "single points in HSE06, DD-PBE0, HISS, with the search for lower states, in our DFT code, 3 runs (167 to 168 atoms): 39 to 51 s each on one H100.", "HSE06 relaxation and single point, in our DFT code, 2 runs (167 atoms): 29 to 31 s each on one H100.", "the molecule O₂ in each method, in our DFT code (2 atoms): 231 s on 8 vCPUs (AMD EPYC).", "r²SCAN force constants by finite differences, in our DFT code (168 atoms): 265 s on 8 vCPUs (AMD EPYC).", "HSE06 relaxation and single point, in our DFT code (168 atoms): 28 s on one H200.", "single points in r²SCAN, HSE06, DD-PBE0, HISS, with the search for lower states, in our DFT code (168 atoms): 114 s on one H200.", "single points in HSE06, with the search for lower states, in our DFT code (168 atoms): 34 s on one H200."]}